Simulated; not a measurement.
{"formula": "Cd4ZnO5", "space_group": "I4", "property": "infrared spectrum", "method": {"name": "r²SCAN, from the harmonic vibrations at Γ and the Born charges", "program": "dft", "known_error": "In our tests of r²SCAN on 200 measured infrared and Raman lines of 41 crystals, half of the frequencies were within 1.6% and nine in ten within 7%, soft ones worst, but no intensity was compared with a measurement."}, "notes": ["By symmetry, the optical modes are 6B, seen in Raman spectra alone; and 7A + 7E, seen in both Raman and infrared spectra.", "Only a few kinds of bond are examined in naming a mode's motion, so it may also stretch others.", "The lines are at their harmonic, transverse frequencies. Stability away from Γ wasn't calculated. Intensities are areas, averaged over directions and for a mole of the formula as it's written. A relative one has the largest as 100, and is null where symmetry forbids the line. Brackets give the direction of the field that is absorbed. Only the main shares of the kinetic energy are given.", "The remaining notes are on the crystal's structure and ground state.", "The gap of an oxide of Zn, Cd, In or tetravalent Sn in r²SCAN is often half the real one."], "caution": "Some of these results are doubtful; see the notes after them.", "values": {"infrared_active_lines": 14, "strongest_line_cm-1": null}, "structure": {"cell": {"a": 7.285, "c": 4.677}, "sites": [["Cd", "8c", 0.0985, 0.2977, 0], ["Zn", "2a", 0, 0, 0.4823], ["O", "2a", 0, 0, 0.0239], ["O", "8c", 0.0885, 0.2823, 0.5037]], "relaxed_in": "r²SCAN", "starting_structure": "a calculated one from the Alexandria database"}, "ground_state": {"method": "r²SCAN", "program": "dft", "energy_above_hull_meV_per_atom": 51, "magnetic_order": "none"}, "notes_on_the_results": {"notes": ["In r²SCAN the gap is only 0.21 eV, under the 0.3 eV that we ask of an infrared spectrum. So the spectrum's numbers are only as calculated, and none but the number of lines counts as a value.", "The Born charges, as means over directions and each element's atoms, are 2.43 for Cd, 2.44 for Zn and −2.43 for O."]}, "run_times": {"this_property": ["r²SCAN DFPT Γ-point phonons, permittivity and Born charges with their ground state (10 atoms, 180 k-points, 640-point k-mesh for the density and further k-points of its own for the field's response): 1.9 min on 16 vCPUs (Intel Xeon)."]}}